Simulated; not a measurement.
{"formula": "ScCoC2", "space_group": "P4/nmm", "property": "phonon-limited electrical resistivity", "method": {"name": "Harmonic phonons and their coupling to the electrons by linear response in r²SCAN, without spin–orbit coupling, and then the Boltzmann equation, whose result our own script scales to the converged plasma energy", "program": "dft", "known_error": "In our tests it gave 0.35 to 1.6 times the measured resistivities of 37 compounds, and typically 0.85 times."}, "notes": ["The mesh of phonons stands for a supercell 12 Å wide. The electrons' smearing of 0.4 eV, with which the phonons were calculated, can hide a weak charge-density wave. For the sums over the Fermi surface, the phonons and their coupling were interpolated onto a much denser mesh.", "The resistivity that is given without an axis is the inverse of the conductivity's mean over directions, the mean free path is a mean too, and the plasma energy a root mean square.", "In our tests on 20 superconductors, λ in r²SCAN was typically 1.5 times the value inferred from experiment.", "The remaining notes are on the crystal's structure and ground state.", "A real form can lie above another if it is made at high pressure or temperature. DFT can also misrank two forms, as r²SCAN puts rutile above anatase, and hcp Co above bcc.", "r²SCAN puts the magnetic metals Cr, Fe and Co too low in energy beside many of their compounds, so one that has been made can seem unstable, most of all where that element is among its competing phases."], "caution": "Some of these results are doubtful; see the notes after them.", "values": {"resistivity_300K_microohm_cm": 11, "resistivity_by_axis_300K_microohm_cm": {"a": 14, "c": 8.4}, "resistivity_rise_300K_percent_per_K": 0.49, "resistivity_77K_microohm_cm": 0.68, "resistivity_of_8nm_wire_along_best_of_three_axes_300K_microohm_cm": 28, "current_weighted_mean_free_path_300K_nm": 30, "drude_lifetime_300K_fs": 54, "electronic_thermal_conductivity_by_wiedemann_franz_300K_W_per_m_K": 64, "plasma_energy_eV": 2.8, "plasma_energy_by_axis_eV": {"a": 2.5, "c": 3.3}, "root_mean_square_fermi_speed_1e6_m_per_s": 0.52, "states_of_both_spins_at_fermi_level_per_eV_per_atom": 0.11, "electron_phonon_coupling_lambda": 0.1, "transport_electron_phonon_coupling": 0.1, "phonon_energy_below_which_half_of_the_transport_coupling_lies_meV": 42, "phonon_energy_below_which_half_of_the_resistivity_at_77K_lies_meV": 24}, "structure": {"origin_choice": 2, "cell": {"a": 3.339, "c": 7.173}, "sites": [["Sc", "2c", 0.25, 0.25, 0.3459], ["Co", "2a", 0.75, 0.25, 0], ["C", "2c", 0.25, 0.25, 0.6533], ["C", "2c", 0.25, 0.25, 0.8502]], "relaxed_in": "r²SCAN", "starting_structure": "a calculated one from the Materials Project"}, "ground_state": {"method": "r²SCAN", "program": "dft", "energy_above_hull_meV_per_atom": 9, "magnetic_order": "none"}, "notes_on_the_results": {"notes": ["In μΩ cm, the resistivity is 1207 times the transport coupling, λ_tr, over the square of the plasma energy in eV, times 0.75 for how fully 300 K excites the phonons, and times 0.96 for the rest: the current favours the states that scatter least, and the bands change within kT of the Fermi level. The rise with temperature and the value at 77 K are by Ziman's formula, which at 77 K lay 10 to 80% above the full Boltzmann equation in our tests.", "The wire is a square one along c, the best of three directions at right angles, whose walls scatter every electron diffusely. Wires in other directions may differ: in our two tests on cubic metals, they gave up to 7% more in NiAl, and about twice as much in ReO₃.", "The mean free path isn't scaled to the converged plasma energy, and its convergence with the mesh for the Fermi surface wasn't checked. With an eighth of the points on the mesh for the Fermi surface, the resistivity comes out within 1%, and the wire's differs by 1%. The full mesh's density of states is within 3% of the converged one. The phonons' own mesh wasn't refined. At q = (0, 0, 0.5), q = (0.5, 0, 0.5) and q = (0.5, 0.5, 0.5) in the reciprocal axes of the cell that is given, where a distortion would double the primitive cell, the phonons are merely interpolated, so an instability there could be missed.", "The remaining notes are on the crystal's structure and ground state.", "Another structure of this formula, one built by analogy with a form of LuCoC₂, in space group Amm2, lies 7 meV per atom below the crystal."]}, "run_times": {"this_property": ["r²SCAN single point, 2 runs (8 atoms): 6 s (100 k-points) and 12 s (1,152 k-points) on 4 vCPUs (Intel Xeon).", "r²SCAN relaxation (8 atoms, 486 k-points, 3 steps): 11 s on 4 vCPUs (Intel Xeon).", "r²SCAN DFPT electron–phonon coupling with its ground state, Boltzmann resistivity and Eliashberg equations (8 atoms, 432 k-points, 16-point q-mesh, 8,192-point fine k- and q-mesh): 20 min on 60 vCPUs (Intel Xeon).", "Together these used 20 vCPU-hours."]}}